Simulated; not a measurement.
{"formula": "Ag2CdSiSe2S2", "space_group": "Fmm2", "property": "Seebeck coefficient against doping and temperature", "of": {"carriers": "holes"}, "method": {"name": "Boltzmann equation at a constant relaxation time, on HSE06's bands with spin–orbit coupling, as our own script fitted them to its levels and r²SCAN's", "program": "The DFT code and BoltzTraP2 26.3.1", "known_error": "In our tests on 16 doped crystals with gaps under 1 eV in r²SCAN, it missed 66 measured coefficients by 20 μV/K in the median, and nine in ten by under 70."}, "notes": ["BoltzTraP2 interpolated the bands from 227 k-points that symmetry leaves distinct, and misses further points near the edges by about 1 meV.", "Each mass is that of one parabolic band with as many holes and the same conductivity or Seebeck coefficient.", "While one sign of carrier conducts, the coefficient depends on how the relaxation time changes with energy, and not on its length. The second set of values has scattering in proportion to the density of states, which in doped crystals missed measurements by more, nearly always falling short, and sometimes had the wrong sign.", "The highest power factor is sought among the dopings of 10¹⁷ to 10²¹ per cm³ that give the coefficient the carriers' own sign, and leave the Fermi level within 0.5 eV of the gap.", "Doping only moves the Fermi level in the static crystal's bands, which is crude at 10²¹ per cm³. Phonon drag and polarons are left out, and whether the crystal can be so doped or so heated isn't calculated.", "The remaining notes are on the crystal's structure and ground state.", "r²SCAN puts Cu's and Ag's filled d levels too high, so such a compound's gap is typically 0.6 to 1.1 eV too narrow, and can close."], "caution": "Some of these results are doubtful; see the notes after them.", "structure": {"cell": {"a": 7.944, "b": 8.165, "c": 11.811}, "sites": [["Ag", "8b", 0.25, 0.25, 0], ["Cd", "4a", 0, 0, 0.2357], ["Si", "4a", 0, 0, 0.7329], ["Se", "8c", 0, 0.2212, 0.8516], ["S", "8d", 0.2168, 0, 0.6246]], "relaxed_in": "r²SCAN", "starting_structure": "a calculated one from the Open Quantum Materials Database"}, "values": {"net_doping_per_cm3": [1e+18, 1e+19, 1e+20, 1e+21], "seebeck_coefficient_microvolt_per_K": {"300 K": [542, 346, 168, 55], "600 K": [645, 447, 256, 97], "900 K": [700, 502, 307, 129]}, "seebeck_coefficient_with_scattering_by_density_of_states_microvolt_per_K": {"300 K": [468, 274, 110, 15], "600 K": [574, 377, 190, 47], "900 K": [631, 435, 242, 75]}, "seebeck_coefficient_by_axis_microvolt_per_K": {"a": {"300 K": [544, 348, 171, 59], "600 K": [650, 452, 260, 99], "900 K": [703, 504, 309, 127]}, "b": {"300 K": [540, 344, 164, 22], "600 K": [624, 426, 232, 63], "900 K": [675, 477, 282, 112]}, "c": {"300 K": [497, 301, 124, 129], "600 K": [668, 472, 296, 176], "900 K": [778, 582, 391, 216]}}, "conductivity_over_relaxation_time_1e18_per_ohm_m_s": {"300 K": [0.034, 0.34, 3.2, 25], "600 K": [0.029, 0.29, 2.8, 23], "900 K": [0.025, 0.25, 2.5, 21]}, "conductivity_over_relaxation_time_by_axis_1e18_per_ohm_m_s": {"a": {"300 K": [0.076, 0.76, 7.2, 61], "600 K": [0.067, 0.67, 6.6, 57], "900 K": [0.06, 0.6, 5.9, 51]}, "b": {"300 K": [0.022, 0.22, 2.1, 12], "600 K": [0.018, 0.18, 1.7, 10], "900 K": [0.014, 0.14, 1.3, 9.2]}, "c": {"300 K": [0.0031, 0.03, 0.23, 2.2], "600 K": [0.0022, 0.022, 0.21, 2.7], "900 K": [0.0025, 0.025, 0.25, 3.1]}}, "undoped_seebeck_coefficient_microvolt_per_K": {"900 K": -579}, "undoped_seebeck_coefficient_with_scattering_by_density_of_states_microvolt_per_K": {"900 K": -852}, "undoped_seebeck_coefficient_by_axis_microvolt_per_K": {"a": {"900 K": -248}, "b": {"900 K": -749}, "c": {"900 K": -880}}, "undoped_conductivity_over_relaxation_time_1e18_per_ohm_m_s": {"900 K": 0.00045}, "undoped_conductivity_over_relaxation_time_by_axis_1e18_per_ohm_m_s": {"a": {"900 K": 0.00055}, "b": {"900 K": 0.00047}, "c": {"900 K": 0.00034}}, "undoped_carriers_of_each_sign_per_cm3": {"900 K": 2900000000000000.0}, "fermi_level_below_the_valence_band_top_eV": {"300 K": [-0.1, -0.03, 0.04, 0.2], "600 K": [-0.26, -0.14, -0.01, 0.18], "900 K": [-0.44, -0.26, -0.08, 0.16]}, "conductivity_mass_in_electron_masses": {"300 K": [0.83, 0.84, 0.89, 1.1], "600 K": [0.97, 0.97, 1.0, 1.2], "900 K": [1.1, 1.1, 1.1, 1.3]}, "seebeck_mass_in_electron_masses": {"300 K": [1.5, 1.5, 1.6, 1.9], "600 K": [1.6, 1.6, 1.6, 1.7], "900 K": [1.7, 1.7, 1.7, 1.6]}, "highest_power_factor_over_relaxation_time_1e10_W_per_m_K2_s": {"300 K": 9.4, "600 K": 25, "900 K": 37}, "doping_at_that_power_factor_per_cm3": {"300 K": 2e+20, "600 K": 5e+20, "900 K": 6e+20}, "seebeck_coefficient_at_that_power_factor_microvolt_per_K": {"300 K": 132, "600 K": 143, "900 K": 164}, "gap_of_these_bands_eV": 1.54}, "ground_state": {"method": "r²SCAN", "program": "dft", "energy_above_hull_meV_per_atom": 38, "magnetic_order": "none"}, "notes_on_the_results": {"notes": ["The bands are r²SCAN's, corrected by a fit to HSE06's own levels at 38 k-points. Near the edges the fit misses a point that is left out of it by about 2 meV, on average.", "The bands have a gap of 1.54 eV, against a gap of 0.95 eV in r²SCAN with spin–orbit coupling.", "Within 0.3 eV of their top, the valence bands have maxima at the zone-boundary point k = (1, 0, 0) (one valley) and at Γ (one valley, 0.17 eV lower). Here k is in the reciprocal axes of the conventional cell. Valleys with a barrier of under 15 meV between them count as one.", "The undoped values hang on the gap, and the coefficient above all on the assumption that electrons and holes have the same relaxation time. At 900 K they hold only for a perfect crystal, since a real one's defects can outnumber so few carriers. At 900 K the coefficient can be tens of μV/K off, since the sums count no state over 18 kT from the Fermi level. At 300 and 600 K the gap is too wide for the sums to give them.", "The values without an axis are for grains of all orientations side by side. It can conduct under 5% as well along c as it does at best, so the coefficient there is of little use."]}, "run_times": {"this_property": ["r²SCAN+SOC single point with band energies, 6 runs (8 atoms, 96 k-points): from 10 s (bands at 8 k-points) to 36 s (bands at 131 k-points) on 16 vCPUs (AMD EPYC), summing to 2.0 min.", "Gaussian-process model of a hybrid's correction to the bands, 3 runs: 1 to 2 s each on 4 vCPUs (AMD EPYC), summing to 4 s.", "HSE06+SOC single point with band energies, 2 runs (8 atoms, 3×3×3 k-mesh, light settings): 1.7 min (bands at 12 k-points) and 2.1 min (bands at 18 k-points) on 16 vCPUs (AMD EPYC).", "BoltzTraP2, band interpolation and Boltzmann transport (8 atoms, 8 bands, 227 irreducible k-points): 12 s on 4 vCPUs (AMD EPYC).", "BoltzTraP2, band interpolation and search for valleys (8 atoms, 8 bands, 227 irreducible k-points): 11 s on 4 vCPUs (AMD EPYC).", "Together these used 95 vCPU-minutes."]}}